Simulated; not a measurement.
{"formula": "LuPtBi", "space_group": "F-43m", "property": "sound speeds, the Debye temperature, and rough estimates of the thermal conductivity", "method": {"name": "Christoffel's equation for sound, starting from the crystal as relaxed in vdW-DF2", "program": "VASP 6.6.1", "run_in": "vdW-DF2", "by_quantity": ["Debye temperature, longitudinal speed of sound, transverse speed of sound: vdW-DF2, from the elastic constants"], "in_general": "The elastic constants, from strained cells in the ground state's own method, give the speeds and the Debye temperature. Cahill's model gives the conductivity of a glass, and Slack's formula a rough one for the crystal, with no scattering calculated and the anharmonicity guessed from Poisson's ratio. In our test on 51 measured crystals, with r²SCAN's elastic constants, Slack's was typically off by a factor of 2.6, either way. The ground state's own program gives the stresses. Our own scripts fit the elastic constants to them, and apply the published formulas."}, "structure": {"cell": {"a": 6.882}, "sites": [["Lu", "4a", 0, 0, 0], ["Pt", "4c", 0.25, 0.25, 0.25], ["Bi", "4b", 0.5, 0.5, 0.5]], "relaxed_in": "vdW-DF2", "starting_structure": "a calculated one from the Materials Project"}, "values": {"longitudinal_sound_speed_of_a_polycrystal_in_km/s": 3.08, "shear_sound_speed_of_a_polycrystal_in_km/s": 1.54, "Debye_mean_of_the_sound_speeds_in_km/s": 1.72, "highest_sound_speed_in_any_direction_in_km/s": 3.09, "lowest_sound_speed_in_any_direction_in_km/s": 1.5, "acoustic_impedance_of_a_polycrystal_in_MRayl": 36.3, "Debye_temperature_from_the_elastic_constants_in_K": 171, "least_lattice_thermal_conductivity_at_300_K_by_Cahill's_model_in_W/(m_K)": 0.37, "lattice_thermal_conductivity_at_300_K_by_Slack's_formula_in_W/(m_K)": null}, "notes_on_the_results": {"notes": ["Sound, from the elastic constants by VASP's vdW-DF2: in a polycrystal 3.08 km/s lengthwise and 1.54 in shear, from a bulk modulus of 74.6 GPa, a shear modulus of 27.9 GPa and a density of 11.80 g/cm³. Its acoustic impedance is 36.3 MRayl.", "The three waves' speeds in km/s are 3.05, 1.56 and 1.56 along a. Over all directions they range from 1.50 to 3.09.", "Debye temperature: 171 K, from a mean speed of 1.72 km/s, which is over the single crystal's directions and weights the slowest waves most.", "Cahill's model gives 0.37 W/(m K) at 300 K for the conductivity that its lattice would have as a glass, which is roughly the least that it could have.", "In vdW-DF2 it is a metal, whose electrons carry and scatter heat, so Slack's estimate is left out."]}, "run_times": {"this_calculation": ["The learned potential PET-OMat, finite-difference Hessian to precondition DFT's relaxation, 2 runs (3 atoms): 7 s each on 4 vCPUs (AMD EPYC).", "VASP, vdW-DF2 relaxation in a fixed cell for the elastic constants, 2 runs (3 atoms, 15×15×15 k-mesh, 3 steps): 7.1 to 7.3 min each on 16 vCPUs.", "Together these used 3.9 vCPU-hours."]}}